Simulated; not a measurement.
{"formula": "Lu2Mo4O15", "space_group": "P2_1/c", "property": "Bader charges", "method": {"name": "r²SCAN, with Bader's analysis of the density", "program": "our DFT code", "known_error": "In our tests on over 100 crystals, our DFT code's and VASP's mean charges of an element differed by 0.01 e in the median, and by about 0.3 e at most, in perchlorates, where our DFT code's match a calculation with all the electrons."}, "notes": ["Sites are numbered by element in the order of the structure's list, and are given only where an element's atoms differ by 0.05 e or more.", "A Bader charge is not an oxidation state: in a salt it's usually smaller, and in an alloy it also counts how the atoms share the space.", "Our own script averages the atoms' charges, and gives any maximum of the density on a bond between two like atoms of a non-metal or metalloid to those atoms.", "The remaining notes are on the crystal's structure and ground state.", "In a wide-gap oxide of Ti, V, Nb, Ta, Mo or W, the gap in r²SCAN is typically 0 to 15% below the measured edge of absorption, by our tests."], "structure": {"cell": {"a": 6.743, "b": 9.487, "c": 10.467, "beta": 105}, "sites": [["Lu", "4e", 0.2894, 0.0225, 0.7249], ["Mo", "4e", 0.1196, 0.0969, 0.1568], ["Mo", "4e", 0.4211, 0.7432, 0.9902], ["O", "2a", 0, 0, 0], ["O", "4e", 0.0493, 0.0295, 0.2944], ["O", "4e", 0.1125, 0.2198, 0.6472], ["O", "4e", 0.256, 0.6353, 0.3825], ["O", "4e", 0.2808, 0.6524, 0.0845], ["O", "4e", 0.3793, 0.0559, 0.1835], ["O", "4e", 0.3779, 0.1657, 0.8993], ["O", "4e", 0.475, 0.1242, 0.603]], "relaxed_in": "r²SCAN", "starting_structure": "a calculated one from the Materials Project"}, "values": {"mean_charges_e": {"Lu": 2.33, "Mo": 2.78, "O": -1.05}, "charges_of_unlike_sites_e": {"O1": -1.1, "O2": -1.0, "O3": -1.0, "O4": -1.12, "O5": -1.06, "O6": -1.02, "O7": -1.08, "O8": -1.05}, "mean_basin_volumes_Å3": {"Lu": 11.9, "Mo": 10.7, "O": 16.7}}, "ground_state": {"method": "r²SCAN", "program": "our DFT code", "energy_above_hull_meV_per_atom": 0, "magnetic_order": "none"}, "notes_on_the_results": {"notes": ["The basins leave out 2% of the cell, where the density is under 0.001 electrons per bohr³."]}, "run_times": {"this_property": ["Our DFT code, r²SCAN single point with Bader charges (42 atoms, 60 k-points): 38 s on 16 vCPUs (AMD EPYC)."]}}